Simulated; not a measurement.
{"formula": "FeRuRhSn", "space_group": "F-43m", "property": "Mössbauer parameters", "of": {"nucleus": "99Ru"}, "method": {"name": "r²SCAN", "program": "dft", "known_error": "In our tests its isomer shifts missed 11 measured ones by 0.06 mm/s on average, of a range of 1.9."}, "notes": ["The parameters are for atoms at rest. Velocities are for the γ ray of 89.4 keV.", "The hyperfine field rests on the calculated magnetic order, leaves out its orbital and dipolar parts, which can be as large, and isn't given as a value. In our tests on two oxides, with parallel spins, it was 0.9 and 2.9 times the measured one.", "The isomer shift is against Ru metal, from the density at the nucleus by a straight line that is fitted to the measured shifts of 11 sites. Four of those are complex ions, which we calculated in salts of our own choice.", "The values leave out spin–orbit coupling.", "The remaining notes are on the crystal's structure and ground state.", "The magnetic orders were compared without spin–orbit coupling, which is strong on Ru, and can change which is lowest.", "r²SCAN can give a metal moments that are too large, or that the real one lacks, and can choose the wrong order."], "structure": {"cell": {"a": 6.202}, "sites": [["Fe", "4a", 0, 0, 0], ["Ru", "4c", 0.25, 0.25, 0.25], ["Rh", "4d", 0.75, 0.75, 0.75], ["Sn", "4b", 0.5, 0.5, 0.5]], "relaxed_in": "r²SCAN", "starting_structure": "a calculated one from the Alexandria database"}, "values": {"sites": {"Ru": {"isomer_shift_mm_per_s": -0.61, "quadrupole_coupling_mm_per_s": 0, "contact_hyperfine_field_T": null}}}, "ground_state": {"method": "r²SCAN", "program": "dft", "energy_above_hull_meV_per_atom": 0, "magnetic_order": "ferromagnetic"}, "notes_on_the_results": {"notes": ["At Ru the calculation gives a contact hyperfine field of −40.8 T, counted as positive along the crystal's net spin moment.", "By Löwdin's projections, Ru's d orbitals hold 7.65 electrons. These counts move charge from anions to cations, so they compare only between sites with like neighbours, and to about 0.03 electron."]}, "run_times": {"this_property": ["r²SCAN single point with electric field gradients (4 atoms, 26×26×26 k-mesh, spin-polarised): 59 s on 16 vCPUs (Intel Xeon).", "r²SCAN single point with electric field gradients (4 atoms, 19×19×19 k-mesh, spin-polarised): 2.1 min on 4 vCPUs (Intel Xeon).", "r²SCAN single point (4 atoms, 15×15×15 k-mesh, spin-polarised): 88 s on 4 vCPUs (Intel Xeon).", "Together these used 30 vCPU-minutes."]}}